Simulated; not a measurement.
{"formula": "Tl2Zn(SO4)2·6H2O", "space_group": "P2_1/c", "property": "Bader charges", "method": {"name": "r²SCAN, with Bader's analysis of the density", "program": "our DFT code", "known_error": "In our tests on over 100 crystals, our DFT code's and VASP's mean charges of an element differed by 0.01 e in the median, and by about 0.3 e at most, in perchlorates, where our DFT code's match a calculation with all the electrons."}, "notes": ["Sites are numbered by element in the order of the structure's list, and are given only where an element's atoms differ by 0.05 e or more.", "A Bader charge is not an oxidation state: in a salt it's usually smaller, and in an alloy it also counts how the atoms share the space.", "Our own script averages the atoms' charges, and gives any maximum of the density on a bond between two like atoms of a non-metal or metalloid to those atoms.", "The values leave out spin–orbit coupling.", "The remaining notes are on the crystal's structure and ground state.", "The gap in r²SCAN is typically 20 to 30% too narrow, by our tests.", "With spin–orbit coupling a gap in r²SCAN is usually too narrow, so it needn't be nearer the real one than the gap without."], "caution": "The crystal's structure or ground state is in some doubt; see the notes after the results.", "values": {"mean_charges_e": {"Tl": 0.86, "Zn": 1.45, "H": 0.64, "S": 4.06, "O": -1.36}, "charges_of_unlike_sites_e": {"O1": -1.26, "O2": -1.43, "O3": -1.26, "O4": -1.43, "O5": -1.26, "O6": -1.42, "O7": -1.43}, "mean_basin_volumes_Å3": {"Tl": 30.9, "Zn": 8.8, "H": 1.7, "S": 3.6, "O": 16.9}}, "structure": {"cell": {"a": 6.227, "b": 12.331, "c": 9.133, "beta": 105.96}, "sites": [["Tl", "4e", 0.3492, 0.1498, 0.6334], ["Zn", "2a", 0, 0, 0], ["H", "4e", 0.0048, 0.6886, 0.6472], ["H", "4e", 0.0711, 0.5982, 0.7729], ["H", "4e", 0.0917, 0.1253, 0.2483], ["H", "4e", 0.3209, 0.0925, 0.216], ["H", "4e", 0.3219, 0.6441, 0.5254], ["H", "4e", 0.3392, 0.5585, 0.4036], ["S", "4e", 0.2661, 0.6345, 0.0929], ["O", "4e", 0.0274, 0.1136, 0.8295], ["O", "4e", 0.0526, 0.6734, 0.1179], ["O", "4e", 0.1646, 0.1122, 0.1677], ["O", "4e", 0.2226, 0.5673, 0.9539], ["O", "4e", 0.3002, 0.5666, 0.4999], ["O", "4e", 0.3889, 0.5671, 0.225], ["O", "4e", 0.4077, 0.7289, 0.0805]], "relaxed_in": "r²SCAN", "starting_structure": "a calculated one from the Materials Project"}, "ground_state": {"method": "r²SCAN", "program": "our DFT code", "energy_above_hull_meV_per_atom": 0, "magnetic_order": "none"}, "notes_on_the_results": {"notes": ["The remaining notes are on the crystal's structure and ground state.", "The ground state's band edges weren't searched for again with spin–orbit coupling, so its gap with that may be too wide."]}, "run_times": {"this_property": ["Our DFT code, r²SCAN single point with Bader charges (62 atoms, 60 k-points): 1.9 min on 16 vCPUs (AMD EPYC)."]}}